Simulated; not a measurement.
{"material": "amorphous SiO₂/largely crystalline HfO₂ with an oxide layer of 50% Ce and 50% Mg", "family": "dipole layers between amorphous silica and largely crystalline hafnia", "design": {"dopant": "Ce", "codopant": "Mg", "share": 50}, "added_cations_1e14_per_cm2": {"Ce": 3.63, "Mg": 3.63}, "method": "Learned potentials made this structure. NEP89 quenched the two films, and PET-MAD relaxed them, and then, with every mass set to 25 u, melted the middle of the stack at 5000 K, held it at 3200 K for 4.5 ps, cooled it to 1400 K in 9 ps and then to 100 K, and relaxed it. r²SCAN at 500 eV (PAW, Γ point, dipole correction) then relaxed it for up to 12 steps, towards 0.12 eV/Å. Atoms tagged 0 stayed where the potentials put them, and those tagged 2 moved as one body. The undoped stacks' and crystalline oxides' values were calculated beforehand in the DFT code, with the same PAW files. A threshold shift is the vacuum step of a blank, which is the same stack with a layer of HfO₂, less this stack's.", "check_against_measurements": "This method missed its check: for six elements, differences between mean shifts were 0.32 V off, where 0.25 was allowed and predicting no change gives 0.44. That supports a large change's direction, and not its size. The other quantities are unchecked. No measured shift was compared for Ce.", "limits": "There is no silicon channel, gate metal or fixed charge, and the layer was put at the interface by hand. The potentials have no explicit long-range electrostatics. PET-MAD's energies favour large dipoles more than r²SCAN's do, so it probably exaggerates differences between layers. The slab's free faces can set its gap. The melt's height is fixed by an assumed volume for each oxide, which the added thickness mostly repeats.", "note": "This is one small glass. Its step scatters from glass to glass by 0.6 to 1.2 V, depending on the layer, so only the mean of many is a prediction. A state's shares are as the DFT code divides it among the atoms, and another division would give other shares.", "zero_of_the_shifts": "The blank only adds HfO₂ to HfO₂, which should shift nothing, yet its vacuum step lies 0.26 ± 0.05 V from that of the stack with no layer, for an unknown cause. So the zero of these shifts is unsure by about that much, and those from the blank were mostly more negative than the measured ones.", "threshold_shift_of_all_cells_V": {"mean": -0.422, "standard_error": 0.064, "cells": 125, "mean_from_the_stack_with_no_layer": -0.147}, "r2SCAN": {"vacuum_step_hafnia_less_silica_eV": -0.521, "slab_gap_eV": 0.999, "highest_filled_state_shares": {"O": 0.93, "Si": 0.0, "Hf": 0.05, "Ce": 0.0, "Mg": 0.01}, "lowest_empty_state_shares": {"O": 0.03, "Si": 0.0, "Hf": 0.0, "Ce": 0.97, "Mg": 0.0}, "threshold_shift_V": -0.246, "largest_force_left_eV_per_angstrom": 0.101, "dopants": {"Ce": {"effective_coordination_number": 5.48, "oxygen_bond_angstrom": 2.263, "share_of_its_oxygens_on_Si": 0.35, "share_of_its_oxygens_on_Hf": 0.7}, "Mg": {"effective_coordination_number": 4.42, "oxygen_bond_angstrom": 2.024, "share_of_its_oxygens_on_Si": 0.18, "share_of_its_oxygens_on_Hf": 0.94}}, "Si_O_Si_bridges": 43, "oxygens_on_one_Si": 10, "O_O_bonds": 0}, "structure_from_the_learned_potentials": {"cell_angstrom": [10.5, 10.5, 29.0], "elements": "O Si Si O O Si Si O O Si O O O O O O Si Si O O O O O Si O O O O O Si O O Si Si Si O O O O O Si O Si O O Si O Si O O O O O O Si Si Si O Si O Si O O O O O Si Si Si O O O O O Hf O O O O O Hf O Hf O Hf O O O O Hf O O O O O Hf O Hf Hf O Hf O O Hf Hf O O O O Hf O O Hf O O Hf Hf O Hf Hf O Hf Hf O O O Hf O O O O Hf O Hf O O Hf Hf O O O O O O O Ce O O Ce O Ce Mg O O O Mg O Mg O Ce O O Mg O", "tags": "10001001011011011111001100001111101001110010110010011001110010110010011122221221212122121122222112222121121211221221121211111121211221122211111111111111111111111111", "positions_angstrom": [[0.93, 6.759, 17.867], [0.858, 0.258, 6.741], [0.683, 7.931, 6.393], [0.767, 7.976, 8.023], [6.88, 3.811, 13.637], [5.648, 7.048, 6.648], [1.409, 3.101, 6.806], [6.224, 6.834, 10.699], [6.904, 7.275, 5.595], [9.719, 2.938, 11.944], [8.874, 0.875, 15.435], [8.52, 2.298, 8.268], [10.308, 1.666, 12.787], [3.012, 0.608, 11.792], [2.857, 6.079, 8.113], [0.286, 3.268, 10.788], [0.997, 1.691, 13.902], [3.223, 2.202, 12.004], [8.681, 4.74, 19.51], [10.38, 9.572, 10.268], [10.346, 3.455, 6.548], [1.143, 9.414, 5.859], [8.004, 5.317, 11.642], [5.972, 0.109, 13.675], [4.306, 6.373, 5.992], [8.108, 4.556, 7.047], [7.948, 8.412, 7.68], [8.141, 2.042, 5.795], [5.757, 0.229, 12.04], [7.633, 2.595, 9.625], [2.243, 2.589, 13.28], [2.016, 8.142, 9.972], [4.907, 6.515, 11.582], [8.178, 8.204, 6.059], [6.694, 0.13, 10.75], [1.36, 10.481, 8.264], [1.685, 6.778, 5.865], [7.161, 9.505, 13.797], [6.334, 9.442, 9.683], [3.696, 6.308, 10.569], [8.206, 0.493, 6.349], [6.148, 6.028, 7.796], [5.233, 3.879, 13.431], [6.993, 0.261, 7.444], [1.577, 0.197, 14.27], [9.318, 9.272, 11.491], [1.627, 2.932, 8.393], [8.802, 3.104, 6.872], [2.486, 8.167, 14.716], [5.395, 8.51, 7.377], [6.852, 3.969, 9.298], [4.693, 2.676, 12.488], [1.425, 5.303, 9.936], [9.749, 0.4, 6.863], [2.838, 5.842, 6.519], [1.565, 3.665, 9.896], [7.818, 6.583, 10.696], [8.664, 7.834, 11.179], [6.639, 9.308, 8.112], [1.596, 1.596, 6.173], [8.008, 4.941, 13.2], [2.412, 4.269, 6.233], [4.67, 7.775, 12.56], [6.524, 1.467, 9.869], [9.667, 7.594, 5.87], [8.064, 9.692, 5.354], [2.437, 6.549, 9.607], [0.899, 9.18, 9.114], [7.376, 5.182, 8.364], [8.344, 6.13, 9.232], [7.916, 8.235, 15.861], [2.855, 3.082, 10.685], [4.708, 6.523, 21.835], [4.377, 8.272, 23.645], [3.229, 10.023, 23.22], [7.186, 4.773, 23.599], [0.706, 8.273, 19.922], [9.63, 8.276, 23.643], [7.229, 10.026, 21.64], [9.375, 4.003, 13.163], [0.565, 1.273, 22.113], [0.992, 2.826, 17.897], [5.822, 4.772, 22.121], [8.591, 8.265, 19.624], [3.232, 3.022, 23.217], [1.934, 4.778, 23.596], [6.143, 8.188, 19.988], [7.235, 6.517, 21.638], [0.734, 2.438, 15.292], [7.366, 9.974, 19.487], [4.705, 3.023, 21.826], [4.703, 10.026, 21.835], [9.956, 6.526, 21.83], [1.933, 1.273, 23.586], [9.63, 4.778, 23.646], [7.388, 6.404, 16.189], [8.565, 1.259, 19.827], [8.485, 6.523, 23.223], [5.82, 1.275, 22.124], [9.628, 1.269, 23.641], [8.483, 3.024, 23.228], [6.041, 1.386, 19.967], [1.98, 3.027, 21.633], [2.176, 2.854, 19.534], [7.452, 2.983, 19.489], [7.235, 3.024, 21.641], [3.684, 6.281, 18.123], [9.956, 3.027, 21.837], [5.812, 10.068, 18.125], [3.408, 6.845, 16.111], [9.949, 10.023, 21.825], [7.188, 8.273, 23.591], [10.06, 1.196, 18.419], [1.98, 10.02, 21.632], [1.984, 6.523, 21.633], [2.177, 6.809, 19.497], [10.092, 8.382, 18.152], [4.374, 1.278, 23.645], [2.046, 9.839, 16.19], [3.232, 6.522, 23.221], [0.108, 8.925, 16.051], [4.781, 1.315, 18.218], [7.518, 6.518, 19.538], [5.052, 5.24, 12.559], [3.317, 1.124, 19.519], [4.6, 9.869, 14.16], [0.57, 4.777, 22.118], [1.057, 10.171, 17.985], [1.936, 8.275, 23.59], [1.233, 4.771, 19.81], [3.293, 8.38, 19.753], [8.483, 10.022, 23.222], [7.186, 1.277, 23.6], [9.062, 9.492, 14.846], [6.107, 4.68, 20.004], [4.376, 4.769, 23.64], [0.569, 8.277, 22.115], [5.818, 8.274, 22.121], [3.683, 3.354, 18.212], [8.887, 2.754, 17.815], [6.256, 1.399, 14.584], [0.762, 1.368, 20.026], [8.877, 6.661, 17.739], [2.233, 5.167, 15.968], [8.435, 4.64, 16.064], [2.729, 3.166, 15.992], [3.39, 8.66, 17.03], [6.34, 6.268, 17.918], [10.163, 4.798, 17.834], [8.212, 10.418, 11.24], [2.941, 9.261, 12.912], [2.167, 9.985, 19.706], [4.557, 3.867, 14.883], [9.919, 9.249, 12.974], [8.409, 2.643, 11.047], [4.773, 8.302, 18.529], [3.329, 1.023, 16.628], [6.045, 7.882, 14.036], [8.876, 10.094, 17.992], [7.671, 2.542, 15.778], [7.652, 6.28, 14.028], [6.251, 2.799, 17.746], [5.015, 4.824, 18.386], [5.32, 6.808, 15.521]]}, "structure_after_r2SCAN": {"cell_angstrom": [10.5, 10.5, 29.0], "elements": "O Si Si O O Si Si O O Si O O O O O O Si Si O O O O O Si O O O O O Si O O Si Si Si O O O O O Si O Si O O Si O Si O O O O O O Si Si Si O Si O Si O O O O O Si Si Si O O O O O Hf O O O O O Hf O Hf O Hf O O O O Hf O O O O O Hf O Hf Hf O Hf O O Hf Hf O O O O Hf O O Hf O O Hf Hf O Hf Hf O Hf Hf O O O Hf O O O O Hf O Hf O O Hf Hf O O O O O O O Ce O O Ce O Ce Mg O O O Mg O Mg O Ce O O Mg O", "tags": "10001001011011011111001100001111101001110010110010011001110010110010011122221221212122121122222112222121121211221221121211111121211221122211111111111111111111111111", "positions_angstrom": [[1.158, 6.607, 17.641], [0.858, 0.258, 6.741], [0.683, 7.931, 6.393], [0.767, 7.976, 8.023], [6.986, 3.742, 13.451], [5.648, 7.048, 6.648], [1.409, 3.101, 6.806], [6.323, 6.669, 10.563], [6.904, 7.275, 5.595], [9.802, 2.843, 11.877], [9.047, 0.756, 15.313], [8.52, 2.298, 8.268], [10.401, 1.542, 12.659], [3.095, 0.569, 11.579], [2.857, 6.079, 8.113], [0.359, 3.229, 10.745], [1.114, 1.539, 13.751], [3.321, 2.142, 11.863], [8.945, 4.6, 19.277], [10.38, 9.595, 10.245], [10.346, 3.455, 6.548], [1.143, 9.414, 5.859], [8.247, 5.29, 11.548], [6.022, 0.029, 13.663], [4.306, 6.373, 5.992], [8.108, 4.556, 7.047], [7.948, 8.412, 7.68], [8.141, 2.042, 5.795], [5.754, 0.128, 12.032], [7.633, 2.588, 9.621], [2.339, 2.483, 13.154], [2.02, 8.156, 9.966], [5.025, 6.467, 11.499], [8.178, 8.204, 6.059], [6.694, 0.116, 10.741], [1.36, 10.481, 8.264], [1.685, 6.778, 5.865], [7.227, 9.453, 13.757], [6.33, 9.428, 9.68], [3.734, 6.407, 10.564], [8.206, 0.493, 6.349], [6.148, 6.028, 7.796], [5.341, 3.808, 13.296], [6.993, 0.261, 7.444], [1.738, 0.055, 14.056], [9.313, 9.279, 11.446], [1.627, 2.932, 8.393], [8.802, 3.104, 6.872], [2.668, 7.991, 14.448], [5.395, 8.51, 7.377], [6.852, 3.969, 9.298], [4.792, 2.603, 12.362], [1.474, 5.311, 9.968], [9.749, 0.4, 6.863], [2.838, 5.842, 6.519], [1.624, 3.674, 9.875], [7.929, 6.539, 10.617], [8.649, 7.861, 11.088], [6.639, 9.308, 8.112], [1.596, 1.596, 6.173], [8.146, 4.856, 13.088], [2.412, 4.269, 6.233], [4.941, 7.746, 12.475], [6.512, 1.472, 9.89], [9.667, 7.594, 5.87], [8.064, 9.692, 5.354], [2.459, 6.564, 9.606], [0.899, 9.18, 9.114], [7.376, 5.182, 8.364], [8.436, 6.102, 9.147], [7.985, 8.113, 15.741], [2.947, 3.117, 10.616], [4.977, 6.364, 21.597], [4.646, 8.113, 23.408], [3.498, 9.864, 22.982], [7.455, 4.614, 23.362], [0.982, 8.121, 19.685], [9.9, 8.116, 23.405], [7.498, 9.867, 21.402], [9.485, 3.884, 13.122], [0.834, 1.114, 21.876], [1.227, 2.687, 17.678], [6.091, 4.613, 21.884], [8.859, 8.127, 19.418], [3.501, 2.863, 22.98], [2.203, 4.619, 23.358], [6.409, 8.049, 19.744], [7.504, 6.358, 21.4], [0.841, 2.237, 15.16], [7.603, 9.826, 19.247], [4.974, 2.864, 21.589], [4.972, 9.866, 21.598], [10.225, 6.367, 21.592], [2.202, 1.114, 23.348], [9.899, 4.619, 23.408], [7.56, 6.264, 16.049], [8.822, 1.113, 19.585], [8.754, 6.364, 22.985], [6.089, 1.116, 21.887], [9.897, 1.11, 23.404], [8.752, 2.865, 22.99], [6.297, 1.23, 19.71], [2.249, 2.868, 21.396], [2.418, 2.682, 19.314], [7.711, 2.847, 19.268], [7.504, 2.864, 21.404], [3.877, 6.058, 17.861], [10.225, 2.868, 21.6], [6.037, 9.91, 17.874], [3.534, 6.63, 15.889], [10.218, 9.864, 21.587], [7.458, 8.113, 23.354], [10.298, 1.05, 18.177], [2.249, 9.861, 21.395], [2.253, 6.363, 21.396], [2.428, 6.649, 19.27], [10.337, 8.23, 17.949], [4.643, 1.118, 23.408], [2.277, 9.689, 15.973], [3.501, 6.363, 22.983], [0.288, 8.764, 15.848], [5.023, 1.161, 18.0], [7.781, 6.385, 19.333], [5.106, 5.168, 12.44], [3.568, 0.951, 19.288], [4.618, 9.849, 14.147], [0.84, 4.618, 21.881], [1.29, 10.021, 17.752], [2.205, 8.116, 23.352], [1.484, 4.614, 19.563], [3.578, 8.194, 19.499], [8.752, 9.863, 22.984], [7.455, 1.118, 23.363], [9.175, 9.37, 14.789], [6.361, 4.509, 19.761], [4.645, 4.61, 23.403], [0.838, 8.117, 21.877], [6.087, 8.115, 21.884], [3.92, 3.173, 17.988], [9.124, 2.63, 17.592], [6.338, 1.344, 14.521], [1.007, 1.215, 19.779], [9.1, 6.52, 17.52], [2.296, 4.974, 15.776], [8.617, 4.522, 15.86], [2.871, 2.987, 15.818], [3.546, 8.443, 16.799], [6.521, 6.171, 17.76], [10.425, 4.662, 17.6], [8.216, 10.434, 11.222], [3.144, 9.179, 12.724], [2.446, 9.804, 19.474], [4.685, 3.809, 14.753], [9.938, 9.187, 12.907], [8.465, 2.612, 11.008], [5.043, 8.103, 18.258], [3.507, 0.857, 16.429], [6.266, 7.748, 13.963], [9.101, 9.939, 17.755], [7.879, 2.453, 15.615], [7.788, 6.2, 13.897], [6.489, 2.672, 17.511], [5.246, 4.646, 18.149], [5.458, 6.628, 15.369]]}, "run_times": ["melt and quench of 2 cells with the learned potential PET-MAD, 64 runs (164 atoms): 2,116 to 5,305 s each on 4 vCPUs (AMD EPYC, Intel Xeon).", "r²SCAN relaxation, 128 runs (164 atoms): 418 to 20,547 s each on 16 vCPUs (AMD EPYC, Intel Xeon).", "HSE06 single point, 4 runs (164 atoms): 503 to 865 s each on 16 vCPUs (AMD EPYC, Intel Xeon)."]}